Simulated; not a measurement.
{"formula": "MgSe", "space_group": "P6_3mc", "property": "band gap's change with temperature", "method": {"name": "the non-adiabatic theory of Allen, Heine and Cardona, with r²SCAN's electrons and harmonic phonons from displaced atoms in a supercell, and a learned potential's thermal expansion", "program": "VASP 6.6.1, with our DFT code for the Born charges, the electronic permittivity and the expansion's effect on the gap; UPET 0.3.1 for the learned potentials; phonopy 4.13.0 to test the phonons; and our own scripts for the force constants, the longest polar waves, Fröhlich's estimate and the expansion", "known_error": "In our tests on tetrahedral group IV, III–V and II–VI semiconductors, 12 slopes near 300 K were typically 12% off measurement, mostly too gentle, and 15 zero-point shifts 40% off (most against the values in Miglio et al., arXiv:2011.12765), mostly too large in size, but other crystals may err far more: in LiH the method missed nearly all of the gap's measured fall from 0 to 300 K."}, "notes": ["Each shift, and each change of the cell, is from the static crystal, whose atoms are at rest. A band edge's shift is positive upward in energy. The edges' wave vectors are the ground state's, and a real or warm crystal may order its valleys otherwise. Excitons, spin–orbit coupling and the phonons' anharmonicity are left out.", "The thermal expansion is by the quasi-harmonic approximation to first order, in the learned potential PET-OMAD, on a structure that the potential relaxed and DFT didn't. Its strains are put on the cell that is given, and DFT gives their effect on the gap.", "Such potentials' expansions are typically 10 to 20% off measurement, and sometimes far more, and they often err on which axis expands more.", "The phonons were calculated in one supercell, of 72 atoms and with one wave vector for its electrons, and interpolated to a mesh of 28×28×18, with a correction for longer polar waves.", "A broadening of the levels by 20 meV leaves the polar phonons' part of the slope unsure by about 20%, and usually too steep.", "The interpolation has the atoms' dipoles but not their quadrupoles, which overstates the piezoelectric coupling to sound, and can steepen the gap's fall by a few hundredths of a meV/K.", "The vibrations are calculated without rVV10, in the cell that was relaxed with it.", "Fröhlich's binding, αħω, is what the field of the polar phonons alone would give a carrier at its band edge, and is only for comparison. Its mass is the square of the mean of √m over directions and over the edge's bands, a polar phonon's energy from the edge.", "The gap at 300 K is the ground state's gap plus the shift, so it has that gap's error.", "The remaining notes are on the crystal's structure and ground state.", "A real form can lie above another if it is made at high pressure or temperature. DFT can also misrank two forms, as r²SCAN puts rutile above anatase, and hcp Co above bcc.", "The gap in r²SCAN+rVV10 is typically 20 to 30% too narrow, by our tests."], "structure": {"cell": {"a": 4.208, "c": 6.791}, "sites": [["Mg", "2b", "1/3", "2/3", 0], ["Se", "2b", "1/3", "2/3", 0.3787]], "relaxed_in": "r²SCAN+rVV10", "starting_structure": "a calculated one from the Materials Project"}, "values": {"slope_at_300_K_meV_per_K": -1.03, "zero_point_shift_meV": -191, "shift_at_300_K_meV": -408, "change_from_0_to_300_K_meV": -217, "band_gap_at_300_K_in_r²SCAN+rVV10_eV": 2.93, "by_vibrations_at_a_fixed_lattice": {"slope_at_300_K_meV_per_K": -0.87, "zero_point_shift_meV": -157, "shift_at_300_K_meV": -346}, "by_thermal_expansion": {"slope_at_300_K_meV_per_K": -0.16, "zero_point_shift_meV": -35, "shift_at_300_K_meV": -62}, "valence_edge_at_a_fixed_lattice": {"at": "Γ", "slope_at_300_K_meV_per_K": 0.49, "zero_point_shift_meV": 100, "shift_at_300_K_meV": 206}, "conduction_edge_at_a_fixed_lattice": {"at": "Γ", "slope_at_300_K_meV_per_K": -0.38, "zero_point_shift_meV": -56, "shift_at_300_K_meV": -140}, "frohlich_coupling": {"hole": 1.7, "electron": 0.71}, "frohlich_binding_meV": {"hole": 71, "electron": 30}, "frohlich_mass_m_e": {"hole": 1.2, "electron": 0.22}, "mean_electronic_permittivity": 4.2, "mean_static_permittivity": 6.6, "mean_polar_phonon_meV": 43, "mean_phonon_meV": 24, "rms_displacement_along_one_axis_pm": {"Mg": {"0 K": 6.1, "300 K": 12.4}, "Se": {"0 K": 4.7, "300 K": 11.5}}, "volume_change_in_a_learned_potential_percent": {"0 K": 0.73, "300 K": 1.48}, "axes_change_at_300_K_in_a_learned_potential_percent": {"a": 0.43, "c": 0.61}}, "measured": ["Measured on MgSe (zinc blende, F-43m): band gap 4.05 eV (300 K).", "Measured on MgSe (zincblende, F-43m): band gap 4.0 eV.", "Measured on MgSe (rock-salt, Fm-3m): electronic permittivity 5.95.", "Measured on MgSe (rock salt, Fm-3m): electronic permittivity 5.9."], "ground_state": {"method": "r²SCAN+rVV10", "program": "our DFT code", "energy_above_hull_meV_per_atom": 19, "band_gap_eV": 3.33, "magnetic_order": "none"}, "notes_on_the_results": {"notes": ["A second learned potential, PET-MAD, gives its own expansion, likewise of a structure that it relaxed, which moves the gap by −23 meV at 0 K and −28 meV at 300 K, with a slope of −0.058 meV/K.", "Halving that mesh moves the shifts at 0 and 300 K by 9 and 4 meV, and the slope by 0.06 meV/K.", "In VASP's runs for the vibrations, the gap between the wave vectors of the ground state's edges is 3.39 eV before any shift.", "The remaining notes are on the crystal's structure and ground state.", "The crystal lies 19 meV per atom above another structure of this formula, a measured one (COD 9008673) in space group Fm-3m."]}, "run_times": {"this_property": ["Our DFT code, r²SCAN single point (4 atoms, 144 k-points): 3 s on 4 vCPUs (AMD EPYC).", "Our DFT code, r²SCAN DFPT permittivity and Born charges with their ground state (4 atoms, 144 k-points, 144-point k-mesh for the field's response in a reduced basis): 90 s on 4 vCPUs (Intel Xeon).", "The learned potential PET-OMAD, relaxation, and quasi-harmonic phonons in supercells (4-atom unit cell): 56 s on 4 vCPUs (Intel Xeon).", "Our DFT code, r²SCAN+rVV10 single point, 7 runs (4 atoms, 486 k-points): 8 to 12 s each on 4 vCPUs (Intel Xeon), summing to 65 s.", "Our DFT code, r²SCAN+rVV10 single point with band energies, 7 runs (4 atoms, bands at 48 k-points): from 8 s to 13 s (both of those: 144 k-points) on 4 vCPUs, summing to 77 s.", "The learned potential PET-MAD, relaxation, and quasi-harmonic phonons in supercells (4-atom unit cell): 68 s on 4 vCPUs (Intel Xeon)."]}}